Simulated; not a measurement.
{"formula": "NaCaZnScSi4O12", "space_group": "C2", "property": "Bader charges", "method": {"name": "r²SCAN, with Bader's analysis of the density", "program": "our DFT code", "known_error": "In our tests on over 100 crystals, our DFT code's and VASP's mean charges of an element differed by 0.01 e in the median, and by about 0.3 e at most, in perchlorates, where our DFT code's match a calculation with all the electrons."}, "notes": ["Sites are numbered by element in the order of the structure's list, and are given only where an element's atoms differ by 0.05 e or more.", "A Bader charge is not an oxidation state: in a salt it's usually smaller, and in an alloy it also counts how the atoms share the space.", "Our own script averages the atoms' charges, and gives any maximum of the density on a bond between two like atoms of a non-metal or metalloid to those atoms.", "The remaining notes are on the crystal's structure and ground state.", "The gap in r²SCAN is typically 20 to 30% too narrow, by our tests."], "structure": {"cell": {"a": 9.832, "b": 8.977, "c": 5.295, "beta": 106.19}, "sites": [["Na", "2a", 0, -0.0004, 0], ["Ca", "2b", 0, 0.3959, 0.5], ["Zn", "2a", 0, 0.5994, 0], ["Sc", "2b", 0, 0.7975, 0.5], ["Si", "4c", 0.2111, 0.1075, 0.511], ["Si", "4c", 0.2112, 0.2887, 0.0131], ["O", "4c", 0.1176, 0.6108, 0.4011], ["O", "4c", 0.1183, 0.7808, 0.8939], ["O", "4c", 0.1379, 0.4462, 0.9278], ["O", "4c", 0.1411, 0.9477, 0.4368], ["O", "4c", 0.149, 0.2151, 0.2473], ["O", "4c", 0.1505, 0.1859, 0.7408]], "relaxed_in": "r²SCAN", "starting_structure": "a calculated one from the Materials Project"}, "values": {"mean_charges_e": {"Na": 0.89, "Ca": 1.64, "Zn": 1.42, "Sc": 2.16, "Si": 3.32, "O": -1.62}, "charges_of_unlike_sites_e": {"O1": -1.57, "O2": -1.57, "O3": -1.58, "O4": -1.58, "O5": -1.7, "O6": -1.7}, "mean_basin_volumes_Å3": {"Na": 8.2, "Ca": 11.7, "Zn": 8.6, "Sc": 8.2, "Si": 2.8, "O": 14.7}}, "ground_state": {"method": "r²SCAN", "program": "our DFT code", "energy_above_hull_meV_per_atom": 4, "magnetic_order": "none"}, "run_times": {"this_property": ["Our DFT code, r²SCAN single point with Bader charges (20 atoms, 168 k-points): 13 s on 16 vCPUs (Intel Xeon)."]}}